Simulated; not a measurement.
{"formula": "CoPtGeAs", "space_group": "P3m1", "property": "band gap", "method": {"name": "HSE06, without phonons or spin–orbit coupling", "program": "dft", "known_error": "In our tests HSE06 closed several narrow gaps, of up to 0.3 eV, and an optical one of 0.75 eV. A zero can also be false where the real crystal has a lower symmetry."}, "notes": ["The run keeps the crystal's symmetry, so it could miss a gap that needs orbitals or charges to order.", "The remaining notes are on the crystal's structure and ground state.", "r²SCAN puts the magnetic metals Cr, Fe and Co too low in energy beside many of their compounds, so one that has been made can seem unstable, most of all where that element is among its competing phases."], "caution": "Some of these results are doubtful; see the notes after them.", "values": {"band_gap_eV": 0.0, "sizes_of_the_largest_moments_within_atomic_spheres_μB": {"Co": 1.53}}, "structure": {"cell": {"a": 3.683, "c": 5.186}, "sites": [["Co", "1a", 0, 0, 0], ["Pt", "1a", 0, 0, 0.499], ["Ge", "1b", "1/3", "2/3", 0.766], ["As", "1c", "2/3", "1/3", 0.1998]], "relaxed_in": "r²SCAN", "starting_structure": "a calculated one from the Alexandria database"}, "ground_state": {"method": "r²SCAN", "program": "dft", "energy_above_hull_meV_per_atom": 125, "band_gap_eV": 0.0, "band_gap_with_spin_orbit_eV": 0.0, "magnetic_order": "antiferromagnetic", "kind_of_order_is_decided_in_this_method": false}, "notes_on_the_results": {"notes": ["The moments change markedly in HSE06: one on Co is 1.53 μB, against 0.33 μB in r²SCAN.", "In a metal a hybrid usually overstates the moments of d electrons, so the larger moment needn't be the right one.", "The remaining notes are on the crystal's structure and ground state.", "The magnetic order is undecided, since the lowest states are too close to rank with confidence. DFT often gives a metal weak moments that the real one lacks, so this one's may not be real.", "Spin–orbit coupling takes the ground state's largest spin moment from 0.18 to 0.12 μB."]}, "run_times": {"this_property": ["HSE06 single point with band energies (8 atoms, 144 k-points, bands at 6 k-points, spin-polarised): 3.4 min on 16 vCPUs (Intel Xeon).", "HSE06 single point (8 atoms, 144 k-points, spin-polarised): 20 s on 16 vCPUs (AMD EPYC).", "Together these used 59 vCPU-minutes."]}}